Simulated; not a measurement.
{"what": "The passage of one Ni atom through monolayer 1H-WS₂ with O in place of one S of the upper face.", "series": ["Metals through monolayer 1H-WS₂ with O in place of one S of the upper face (the metal changes)", "Ni through openings in monolayer 1H-WS₂ (the opening changes)", "Ni through sheets with O in place of one chalcogen of the upper face (the sheet changes)"], "method": "Plane-wave PAW DFT in our DFT code, with a smooth cutoff about 540 eV, Gaussian smearing of 0.01 eV, a dipole correction and a search for lower electronic states at each minimum and top. Structures, and every value that names no other method, are from r²SCAN+rVV10 on Γ alone, at its own lattice constant. The values of HSE06+rVV10, rev-vdW-DF2, RPBE are single points at those structures, and not their own minima or saddles. HSE06's rVV10 has our DFT code's own fitted damping. RPBE has no dispersion. Each value under energies includes the change that r²SCAN+rVV10 gave on a Γ-centred 3×3 k-mesh. The periodic cell is neutral, with one guest, and the sheet free-standing, with no substrate, metal film or field. Energies are static, with no zero-point or thermal terms, and with collinear spin and no spin–orbit coupling.", "search": "The learned potential PET-MAD-S 1.6 proposed the structures: it dropped the atom on up to ten spots of each face (or of one, where they're alike) and put it at 16 random places in the sheet, all within 2.4 Å of the defect's middle, and relaxed 14 ways through, of which 2 had their minima relaxed in DFT. The minima and tops given here were then relaxed in r²SCAN+rVV10, with every atom free and the cell fixed, the tops by a climbing elastic band. The atom was also dropped into the widest channel in r²SCAN+rVV10 itself. The path is the lowest over all those hops, which may be joined through copies by symmetry. Hops that looked far lower than the highest weren't climbed. No path was tried on which the atom stays behind in place of one of the sheet's, so a lower route may exist.", "lab_check": "The barriers are unchecked, as we found no measured one for a metal's passage through a known opening. Against related measurements, mostly on supported sheets or bulk crystals, r²SCAN+rVV10 missed two of our marks. Taking a top under the free atom's energy plus 0.3 eV as passable, it gave 4 of 5 reported outcomes (3 of them inferred with DFT's help), but not the only one that was blocked, Au at bilayer silica. For K on graphene it gave a binding 46% (0.46 eV) stronger, and a height just over 7% lower, than those on graphite, against marks of 25% and 7%. It met our marks on 6 bond lengths in graphene's holes (1.2% off on average; 4 are EXAFS fits of N-doped carbon powders) and on adatoms' sites and magnetism (5 of 6 right, but not Co's site).", "known_errors": "The search can miss a lower path or minimum. A second one, with other random starts and twice the effort, moved 5 of 58 random cases' barriers by over 0.1 eV: one down by 0.4 eV (53%), and four up by 8 to 14%. Another learned potential led DFT to a barrier over 0.1 eV lower in 2 of 27 (by 4 to 5%), and to such a deeper minimum in 1 of 28 (by 7% of its binding). Cells about twice as large moved 10 barriers by 0.05 eV on average (1.5% of their mean, but 45% of the smallest), and their binding energies by up to 7%, though the cases that depend most on the k-mesh weren't among them. In 4 cases VASP, on the same structures, differed by up to 0.02 eV in the barrier (at most 8%) and up to 0.13 eV in the binding energy (29% of that one).", "definitions": "A minimum counts if the guest has pulled none of the sheet's atoms from its place and lies within 3.2 Å of the defect's axis, or else only where no other was found. A landing is the lowest such one that an atom dropped from that side relaxed into, which can lie within the sheet, or at which the proposed paths stopped at over 2.1 Å from the middle on that side, if the way from there has the same top. A barrier is the path's top over that landing, so it leaves out the energy to get away again afterwards. The binding energy is the free atom's and the empty sheet's, less that of the deepest minimum that counts, which needn't lie on the path. A height is over the sheet's middle plane, as that lies about the atom. The solid metal is fcc Ni.", "empty_sheet": {"cell": "W27S53O1", "unstrained_lattice_constant_A": 3.17, "faces_are_alike": false, "widest_straight_channel_radius_to_the_nuclei_A": 1.78, "cell_moment_muB": {"r²SCAN+rVV10": 0.0, "HSE06+rVV10": 0.0, "rev-vdW-DF2": 0.0, "RPBE": 0.0}, "highest_filled_and_lowest_empty_level_from_the_upper_vacuum_eV": {"r²SCAN+rVV10": [-5.95, -4.04], "HSE06+rVV10": [-6.23, -3.89]}, "about": "This is the lowest form that was found from starts near the plain cut. One whose atoms have hopped to other sites could be lower.", "largest_move_as_the_opening_relaxed_A": 0.17}, "free_atom_moment_muB": {"r²SCAN+rVV10": 2.0, "HSE06+rVV10": 2.0, "rev-vdW-DF2": 2.0, "RPBE": 2.0}, "energies": {"barrier_from_above_eV": {"r²SCAN+rVV10": 3.99, "HSE06+rVV10": 4.06, "rev-vdW-DF2": 4.06, "RPBE": 4.35}, "barrier_from_below_eV": {"r²SCAN+rVV10": 4.52, "HSE06+rVV10": 4.57, "rev-vdW-DF2": 4.55, "RPBE": 4.89}, "binding_energy_eV": {"r²SCAN+rVV10": 2.98, "HSE06+rVV10": 2.07, "rev-vdW-DF2": 3.15, "RPBE": 2.36}, "top_over_the_free_atom_eV": {"r²SCAN+rVV10": 1.54, "HSE06+rVV10": 2.5, "rev-vdW-DF2": 1.41, "RPBE": 2.52}, "deepest_minimum_over_the_solid_metal_eV": {"r²SCAN+rVV10": 1.87}, "top_over_the_solid_metal_eV": {"r²SCAN+rVV10": 6.39}, "deepest_minimum_over_an_adatom_on_the_perfect_sheet_eV": {"r²SCAN+rVV10": 0.02, "HSE06+rVV10": 0.01, "rev-vdW-DF2": 0.02, "RPBE": 0.01}, "top_over_an_adatom_on_the_perfect_sheet_eV": {"r²SCAN+rVV10": 4.53, "HSE06+rVV10": 4.58, "rev-vdW-DF2": 4.57, "RPBE": 4.9}}, "agreement": {"barrier_from_above": "The 4 functionals span 0.36 eV (9% of r²SCAN+rVV10's value), and agree on the sign.", "binding_energy": "The 4 functionals span 1.08 eV (36% of r²SCAN+rVV10's value), and agree on the sign.", "top_over_the_free_atom": "The 4 functionals span 1.11 eV (72% of r²SCAN+rVV10's value), and agree on the sign."}, "rates": {"about": "log₁₀ of the passages a second of an atom at the upper landing, by Arrhenius's law with an assumed, and not calculated, attempt frequency of 10¹³ per second. It leaves out getting away on the far side, and the atom's leaving by easier ways.", "at_100_C": {"r²SCAN+rVV10": -40.9, "HSE06+rVV10": -41.8, "rev-vdW-DF2": -41.8, "RPBE": -45.8, "spread_in_decades": 4.9}, "at_400_C": {"r²SCAN+rVV10": -16.9, "HSE06+rVV10": -17.4, "rev-vdW-DF2": -17.4, "RPBE": -19.6, "spread_in_decades": 2.7}}, "landing_from_above": {"height_A": 2.39, "nearest_neighbours_A": {"S": [2.08, 2.08], "W": [2.44]}, "guest_hirshfeld_moment_muB": 0.0, "guest_bader_charge_e": 0.44, "largest_move_of_a_sheet_atom_A": 0.11, "cell_moment_muB": {"r²SCAN+rVV10": 0.0, "HSE06+rVV10": 0.0, "rev-vdW-DF2": 0.0, "RPBE": 0.0}, "highest_filled_and_lowest_empty_level_from_the_upper_vacuum_eV": {"r²SCAN+rVV10": [-5.26, -3.87], "HSE06+rVV10": [-5.75, -3.74]}}, "landing_from_below": {"height_A": -2.52, "nearest_neighbours_A": {"S": [2.1, 2.1, 2.1], "W": [2.52]}, "guest_hirshfeld_moment_muB": 0.0, "guest_bader_charge_e": 0.38, "largest_move_of_a_sheet_atom_A": 0.09, "cell_moment_muB": {"r²SCAN+rVV10": 0.0, "HSE06+rVV10": 0.0, "rev-vdW-DF2": 0.0, "RPBE": 0.0}, "highest_filled_and_lowest_empty_level_from_the_upper_vacuum_eV": {"r²SCAN+rVV10": [-5.72, -4.03], "HSE06+rVV10": [-6.05, -3.89]}}, "top_of_the_path": {"height_A": -0.02, "nearest_neighbours_A": {"W": [2.17, 2.18, 2.18], "S": [2.38, 2.38, 2.39, 2.39, 2.48]}, "guest_hirshfeld_moment_muB": 0.0, "guest_bader_charge_e": 0.17, "largest_move_of_a_sheet_atom_A": 0.37, "cell_moment_muB": {"r²SCAN+rVV10": 0.0, "HSE06+rVV10": 0.0, "rev-vdW-DF2": 0.0, "RPBE": 0.0}, "highest_filled_and_lowest_empty_level_from_the_upper_vacuum_eV": {"r²SCAN+rVV10": [-5.17, -4.37], "HSE06+rVV10": [-5.46, -4.2]}, "energy_of_bending_the_sheet_alone_eV": 3.77}, "path": {"about": "From above to below, in r²SCAN+rVV10, without the finer mesh. Energies count from the landing from above, and the images' include the smearing's entropy.", "steps": [{"minimum_eV": 0.0, "height_A": 2.39, "nearest_neighbours_A": {"S": [2.08, 2.08], "W": [2.44]}}, {"hop": "climbed", "top_eV": 4.01, "images_height_A": [2.39, 2.3, 2.03, 1.47, 0.8, -0.02, -0.72, -1.55, -2.15], "images_eV": [0.0, 0.53, 0.28, 0.96, 1.96, 4.01, 2.01, 0.56, -0.08], "images_cell_moment_muB": [0, 0, 0, 0, 0, 0, 0, 0, 0], "its_dips_relaxed": [{"minimum_eV": 0.28, "height_A": 2.04, "nearest_neighbours_A": {"O": [1.92], "S": [2.07, 2.07], "W": [2.68, 2.68, 2.9]}}]}, {"minimum_eV": -0.08, "height_A": -2.15, "nearest_neighbours_A": {"S": [2.05, 2.06, 2.06], "W": [2.79, 2.79, 2.81]}}, {"hop": "not climbed, as it looked far lower than the highest"}, {"minimum_eV": -0.53, "height_A": -2.52, "nearest_neighbours_A": {"S": [2.1, 2.1, 2.1], "W": [2.52]}}], "crosses_this_far_from_the_axis_A": 1.8, "higher_paths_tops_eV": [4.31]}, "structures": {"about": "Cartesian positions in Å, from r²SCAN+rVV10, of the guest and of 24 of the sheet's atoms about its way.", "cell": [[14.265, 8.236, 0.0], [-14.265, 8.236, 0.0], [0.0, 0.0, 17.0]], "empty": ["W 3.15 -1.82 -0.02", "W 1.52 0.88 -0.08", "S 3.10 0.01 1.53", "S 3.17 0.01 -1.59", "W -1.52 0.88 -0.08", "O 0.00 0.00 1.01", "S 0.00 0.00 -1.73", "W -3.16 3.64 0.00", "S -1.55 2.68 1.53", "S -1.60 2.74 -1.59", "W 0.00 3.64 -0.02", "S 1.55 2.68 1.53", "S 1.60 2.74 -1.59", "S 0.00 5.46 1.56", "S 0.00 5.49 -1.56", "W 3.16 3.64 0.00", "W -3.15 -1.82 -0.02", "S -1.54 -2.68 1.53", "S -1.57 -2.75 -1.59", "W 0.00 -1.76 -0.08", "S 1.54 -2.68 1.53", "S 1.57 -2.75 -1.59", "S -3.10 0.01 1.53", "S -3.17 0.01 -1.59"], "landing_from_above": ["Ni 1.43 0.83 2.35", "W 3.16 -1.83 -0.02", "W 1.53 0.89 -0.09", "S 3.16 -0.05 1.60", "S 3.18 0.01 -1.58", "W -1.54 0.88 -0.07", "O -0.02 -0.01 1.06", "S 0.00 0.00 -1.71", "W -3.17 3.65 0.00", "S -1.56 2.68 1.53", "S -1.60 2.74 -1.59", "W -0.01 3.65 -0.02", "S 1.54 2.76 1.60", "S 1.60 2.75 -1.58", "S -0.01 5.47 1.56", "S 0.00 5.50 -1.57", "W 3.17 3.65 0.02", "W -3.16 -1.82 -0.03", "S -1.55 -2.69 1.53", "S -1.58 -2.75 -1.59", "W 0.00 -1.77 -0.07", "S 1.54 -2.69 1.53", "S 1.57 -2.75 -1.59", "S -3.10 0.00 1.53", "S -3.17 0.01 -1.59"], "landing_from_below": ["Ni 1.63 0.94 -2.60", "W 3.15 -1.83 -0.03", "W 1.52 0.88 -0.08", "S 3.09 0.01 1.51", "S 3.23 -0.02 -1.64", "W -1.53 0.88 -0.08", "O 0.00 0.00 0.99", "S -0.06 -0.03 -1.79", "W -3.17 3.65 0.00", "S -1.55 2.68 1.53", "S -1.60 2.74 -1.60", "W -0.01 3.65 -0.03", "S 1.55 2.67 1.51", "S 1.60 2.81 -1.64", "S 0.00 5.46 1.56", "S -0.01 5.51 -1.56", "W 3.17 3.65 0.00", "W -3.15 -1.82 -0.02", "S -1.54 -2.68 1.54", "S -1.58 -2.76 -1.59", "W 0.00 -1.77 -0.08", "S 1.54 -2.68 1.53", "S 1.57 -2.76 -1.60", "S -3.09 0.01 1.54", "S -3.18 0.01 -1.59"], "top_of_the_path": ["Ni 0.00 1.84 -0.06", "W 3.23 -1.86 -0.03", "W 1.85 0.69 -0.07", "S 3.26 -0.09 1.61", "S 3.34 -0.09 -1.67", "W -1.85 0.69 -0.07", "O 0.00 -0.10 1.01", "S 0.00 -0.03 -1.68", "W -3.20 3.67 0.00", "S -1.59 2.70 1.49", "S -1.63 2.76 -1.55", "W 0.00 4.02 -0.02", "S 1.59 2.70 1.49", "S 1.63 2.76 -1.55", "S 0.00 5.66 1.64", "S 0.00 5.69 -1.64", "W 3.20 3.67 0.00", "W -3.23 -1.86 -0.03", "S -1.56 -2.69 1.53", "S -1.59 -2.76 -1.59", "W 0.00 -1.79 -0.07", "S 1.56 -2.69 1.53", "S 1.59 -2.76 -1.59", "S -3.26 -0.09 1.61", "S -3.34 -0.09 -1.67"]}, "run_times": ["relaxation with r²SCAN+rVV10 in our DFT code (3 atoms): 5 s on 8 vCPUs (AMD EPYC).", "starting structures, relaxed by the learned potential PET-MAD-S 1.6 (81 atoms): 51 s on 4 vCPUs (AMD EPYC).", "r²SCAN+rVV10 relaxations in our DFT code, with searches for lower electronic states, 14 runs (81 to 82 atoms): 87 to 436 s each on 16 vCPUs (AMD EPYC).", "a search for resting places and paths, by the learned potential PET-MAD-S 1.6 (82 atoms): 1,764 s on 8 vCPUs (AMD EPYC).", "r²SCAN+rVV10 climbing elastic band in our DFT code, with a search for lower electronic states at its top, 2 runs (82 atoms): 572 to 920 s each on 16 vCPUs (AMD EPYC).", "single points in our DFT code, with searches for lower electronic states, by r²SCAN+rVV10, rev-vdW-DF2, RPBE, 5 runs (1 to 82 atoms): 159 to 1,179 s each on 16 vCPUs (AMD EPYC).", "HSE06+rVV10 single point in our DFT code, started from r²SCAN+rVV10's, with searches for lower electronic states, 5 runs (1 to 82 atoms): 26 to 60 s each on one H200.", "single points in our DFT code, with searches for lower electronic states, by r²SCAN+rVV10 (81 atoms): 293 s on 16 vCPUs (AMD EPYC).", "r²SCAN+rVV10 relaxation of the solid metal in our DFT code (1 atoms): 16 s on 8 vCPUs (AMD EPYC)."]}